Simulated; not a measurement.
{"formula": "RhGa2", "space_group": "Pnma", "property": "electric field gradients and quadrupole couplings", "method": {"name": "r²SCAN", "program": "dft", "known_error": "In our tests on 74 crystals, 83 quadrupole couplings of various elements lay typically 10% from the measured ones, and within 25% four times in five, though small ones can be far off."}, "notes": ["The gradients are for atoms at rest. Vzz is the tensor's principal value of largest size. A coupling is the size of eQVzz/h, for the isotope's tabulated quadrupole moment Q (Stone, IAEA, INDC(NDS)-0833, 2021). A site's number counts its element's sites in the structure's order."], "caution": "Some of these results are doubtful; see the notes after them.", "structure": {"cell": {"a": 5.661, "b": 3.739, "c": 8.453}, "sites": [["Rh", "4c", 0.2377, 0.25, 0.1729], ["Ga", "4c", 0.341, 0.25, 0.4658], ["Ga", "4c", 0.4495, 0.25, 0.844]], "relaxed_in": "r²SCAN", "starting_structure": "a calculated one from the Open Quantum Materials Database"}, "values": {"sites": {"Rh": {"Vzz_1e21_V_per_m2": -4.78, "asymmetry": 0.11}, "Ga1": {"Vzz_1e21_V_per_m2": -6.87, "asymmetry": 0.6, "Vzz_axis": "at 40° to its shortest bond (to Rh)", "isotope": "69Ga", "quadrupole_coupling_size_MHz": 28.4, "highest_NQR_line_MHz": 15.0}, "Ga2": {"Vzz_1e21_V_per_m2": -6.63, "asymmetry": 0.87, "Vzz_axis": "along b", "isotope": "69Ga", "quadrupole_coupling_size_MHz": 27.4, "highest_NQR_line_MHz": 15.3}}}, "ground_state": {"method": "r²SCAN", "program": "dft", "energy_above_hull_meV_per_atom": 0, "magnetic_order": "none"}, "notes_on_the_results": {"notes": ["By Löwdin's projections, Ga1's p orbital along the axis of Vzz holds 0.80 electrons, and the two across it 0.66 each on average; Ga2's p orbital along the axis of Vzz holds 0.75 electrons, and the two across it 0.62 each on average. These counts move charge from anions to cations, so they compare only between sites with like neighbours, and to about 0.03 electron. In our tests an imbalance of under 0.2 electron followed the gradient poorly.", "At Rh, a coarser mesh of k-points may change the gradient by up to a quarter, or by 0.04 × 10²¹ V/m² where it is small.", "Where the asymmetry is near 1, Vzz's sign and axis say little."]}, "run_times": {"this_property": ["r²SCAN single point with electric field gradients (12 atoms, 1,080 k-points): 17 s on 16 vCPUs (AMD EPYC).", "r²SCAN single point with electric field gradients (12 atoms, 480 k-points): 19 s on 4 vCPUs (AMD EPYC).", "r²SCAN single point (12 atoms, 480 k-points): 45 s on 4 vCPUs (AMD EPYC).", "Together these used 8.8 vCPU-minutes."]}}